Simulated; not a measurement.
{"subject": "A step of wet etching: the Si–Si bond of SiF–Si at a corner of a ten-atom cage cut from silicon and capped with H, as on a (111) face, attacked in water by H₂O₂ with F⁻, as an oxidant, with 3 further water molecules", "context": "The cluster is a free molecule that stands for one site of silicon, with no lattice to hold it. The etchant is met in buffered HF with H₂O₂. Clusters and etchants are crossed systematically, so this needn't be a workable etch, and one step's rate isn't a film's etch rate.", "cluster_smiles": "F[Si:1]12[SiH2][SiH]3[SiH2][SiH]([SiH2][SiH]([SiH2]3)[SiH2:2]1)[SiH2]2", "etchant_smiles": "[OH:3][OH:4].[F-]", "numbered_atoms": "1 is the centre, 2 leaves it, and 3 or an atom like it attacks, and parts from 4. Protons on N, O, S and halogens are free to move, so the names are of the starting forms.", "total_charge": -1, "method": {"search": "A learned potential (OrbMol-v2), with a correction for the solvent that we fitted to DFT, searched at random for the complexes, intermediates and saddles, with protons passing directly or by way of the other molecules. It kept only paths on which the named etchant breaks the named bond, though a water may bind the centre too, and which leave the cluster's other bonds whole. So an attack by another of the molecules, on another bond or on a capping group may be faster. Most of that search ran on a quicker network that we taught to copy the potential, which then refined the lowest. All structures are closed shells, so no path by way of radicals, or of the solid's own electrons and holes, was searched.", "structures_and_vibrations": "B3LYP-D4 in PySCF, in a C-PCM continuum of water with SMD's radii (but at least 2 Å for metals), then converged the lowest candidates, followed each saddle downhill to both its ends by relaxations in short steps, and gave the vibrations, by differences of its forces. Its basis is def2-SVP on H to F, and def2-TZVP on heavier atoms without the main groups' f functions, with diffuse functions on N, chalcogens and halogens. Every structure, vibration and energy here is from DFT or beyond. ", "energies": "Final energies are single points by PySCF, in the def2-TZVPD basis with density fitting, in SMD's continuum of water at 25 °C, with SMD18's radii for Br and I and at least 2 Å for each metal. Elements past Kr have def2's scalar-relativistic core potentials, and there is no other relativity, no spin–orbit coupling and no counterpoise correction. The second continuum is C-PCM, with 1.2 times the van der Waals radii (1.32 Å for H, and at least 2.4 Å for metals) and no surface tensions. The values in a vacuum are on the same structures. There most ions with two or more negative charges don't bind their last electrons, which only the basis holds in. CCSD(T) is a composite estimate of its basis limit in a vacuum, with ωB97M-V's solvation energy added: Hartree–Fock in quadruple zeta, MP2's correlation extrapolated from triple and quadruple zeta (both by PySCF), and Psi4's DLPNO-CCSD(T) less its local MP2 in triple zeta, with its normal cut-offs, but for a tight one on pairs and looser ones on triples. The bases are jun-cc-pV(n+d)Z for H, B to F and Al to Cl, cc-pwCVnZ for the d block, and aug-cc-pwCVnZ less its highest diffuse shell for the heavier p block, with core potentials from Cu on. The d block's outer cores and the heavier p block's d shells are correlated, and other cores are frozen. On 14 small reactions of ours, the local approximation was 0.014 eV (0.6% of their mean size) from canonical CCSD(T) on average, and at most 0.04 eV (3%), and bound every complex a little too weakly.", "charges_and_bond_orders": "Charges, Wiberg's bond orders (both in intrinsic atomic orbitals) and frontier levels are ωB97M-V's in SMD. Atoms are numbered by their lines in that point's own structure, and angles are in degrees.", "free_energies": "A free energy adds to each method's energy the zero-point and thermal terms of a rigid rotor and harmonic oscillator, with Grimme's free-rotor entropy for soft modes, at 1 mol/L. Each state is the lowest arrangement that was found for it, with no symmetry number or entropy of conformers, so values are for one bond. Changes of conformer and of hydrogen bonds, the moves of protons away from an intermediate's centre or within the reactants' and products' complexes, and a metal's uptake of water are all taken to be fast.", "barriers_and_rates": "The barrier is the largest rise in free energy along the path, from the separate reactants, their complex, or any intermediate that is reached before that rise's top. B3LYP-D4, with estimated thermal terms, judges which minima off the path are so reached. But where such a minimum seemed deep enough to raise the barrier, and its way in lay within about 30 kJ/mol of that top, ωB97M-V at 25 °C settles it for all methods. Every method's barrier is along the path that is lowest by ωB97M-V, which needn't be its own lowest. Rates are Eyring's, with no tunnelling or recrossing. The continuum is that of pure water at 25 °C at every temperature, which is a rough stand-in for a hot or concentrated bath, and its own entropy is counted in the energy. Bringing molecules together costs a gas's entropy here, so a barrier from the separate reactants probably grows too fast with temperature, by roughly 15 kJ/mol in 100 K, and these rates give no reliable activation energy."}, "known_errors": "These calculations missed their check against measurements, in every method. On 31 measured rates of molecules in water, ωB97M-V's barriers are 13 kJ/mol (17%) off on average, which is over a hundredfold in rate. It orders 49 of 53 clearly different pairs of molecules' rates rightly, but its differences are about as far off as the measured ones are large. Against 19 etch rates of Si, Ge and their compounds, each taken as one site's barrier, it's 27 kJ/mol (30%) off, and orders only 16 of 21 clear pairs rightly, so it doesn't predict selectivities. Its 22 activation energies are 30 kJ/mol (51%) too low on average. No molecule tested an oxidation, fluoride's attack on Si, or any bond of Si or Ge but Si–O, and nothing tested HfO₂, ZrO₂, a low-k film or any III–V compound but AlN. For Si–Si and Si–H bonds, ωB97M-V's barriers are 4 kJ/mol (5%) off on average against five etch rates of silicon, in baths with no oxidant. In our oxidations by peroxides, ωB97M-V is on average 14 kJ/mol (about 12% of the barrier) above CCSD(T) at 100 highest saddles whose O–O is over 1.7 Å, by up to 49, but on average level with it at 292 shorter ones. So a barrier with a long O–O is probably too high, and its choice between two mechanisms with unlike O–O lengths is unreliable. The products' complex is the lowest oxidised form that was found, which may lie further steps beyond the last saddle. In our own tests, three new searches in place of the one, with an earlier and less thorough way of following them up, moved 102 barriers by 4 kJ/mol (6%) on average, 13 of them by over 10, and by at most 26. Converging and vibrating the structures again in a triple-zeta basis on every atom moved 21 smaller cases' barriers by 1.2 kJ/mol (1.4%) on average, and by at most 4. The forces leave out the grid's response. Adding it, on a finer grid, moved 34 structures' free energies by 0.3 kJ/mol on average (0.4% of a typical barrier), and by at most 3.", "separate_reactants": {"about": "The zero of every level is the cluster alone at 1 mol/L, and the etchant together with its waters at 1 mol/L, each in the continuum. That leaves out the coming together of F⁻ and H₂O₂ from a dilute bath, whose free energy is −6 kJ/mol by ωB97M-V at 1 mol/L, from three waters round each. The etchant's waters are arranged as in a further search, for forms with fewer hydrogen bonds, whose softer vibrations lower the free energy. ", "cluster": {"centre": "Si2", "centre's_charge": 0.58, "centre's_neighbours": [{"atoms": "Si2–Si10", "group": "SiH₂(Si), which leaves", "length_ang": 2.349, "bond_order": 0.96, "charge": 0.2}, {"atoms": "Si2–F1", "group": "F", "length_ang": 1.654, "bond_order": 0.59, "charge": -0.59, "hydrogen_bonds_accepted": 0, "angle_from_the_leaving_atom": 108}, {"atoms": "Si2–Si3", "group": "SiH₂(Si)", "length_ang": 2.35, "bond_order": 0.96, "charge": 0.2, "angle_from_the_leaving_atom": 110}, {"atoms": "Si2–Si11", "group": "SiH₂(Si)", "length_ang": 2.35, "bond_order": 0.96, "charge": 0.2, "angle_from_the_leaving_atom": 110}], "highest_filled_eV": -9.364, "lowest_empty_eV": -0.008}, "etchant_with_its_waters": {"molecules": "H₂O₂ + F⁻ + 3 H₂O", "highest_filled_eV": -10.671, "imaginary_modes_counted_as_real_per_cm": ["10i"]}}, "mechanism": "oxidation in several steps", "lowest_path_found": [{"point": "the reactants' complex", "molecules": "Si₁₀H₁₅F + H₂O₂ + F⁻ + 3 H₂O", "free_energy_at_25_C_kJ_per_mol": {"ωB97M-V": 41.1, "PBE0-D3(BJ)": 42.9, "r²SCAN-D4": 38.7, "LC-ωPBE-D3(BJ)": 46.8, "ωB97M-V in C-PCM": 40.5}, "energy_without_thermal_terms_by_ωB97M-V_kJ_per_mol": -33.6, "centre": "Si2", "centre's_charge": 0.56, "centre's_neighbours": [{"atoms": "Si2–Si10", "group": "SiH₂(Si), which leaves", "length_ang": 2.348, "bond_order": 0.96, "charge": 0.22}, {"atoms": "Si2–F1", "group": "F", "length_ang": 1.664, "bond_order": 0.58, "charge": -0.57, "hydrogen_bonds_accepted": 1, "angle_from_the_leaving_atom": 108}, {"atoms": "Si2–Si3", "group": "SiH₂(Si)", "length_ang": 2.348, "bond_order": 0.97, "charge": 0.21, "angle_from_the_leaving_atom": 116}, {"atoms": "Si2–Si11", "group": "SiH₂(Si)", "length_ang": 2.352, "bond_order": 0.96, "charge": 0.21, "angle_from_the_leaving_atom": 108}]}, {"point": "saddle 1", "what": "Between the two ends of its descents, Si2–O13 forms, H34 moves from O13 to O16 and H37 moves from O16 to F14.", "unstable_mode_per_cm": "586i", "that_mode_mostly_changes": ["O13–H34", "O16–H34"], "free_energy_at_25_C_kJ_per_mol": {"ωB97M-V": 89.1, "PBE0-D3(BJ)": 83.8, "r²SCAN-D4": 72.8, "LC-ωPBE-D3(BJ)": 95.1, "ωB97M-V in C-PCM": 83.1}, "energy_without_thermal_terms_by_ωB97M-V_kJ_per_mol": 18.1, "centre": "Si2", "centre's_charge": 0.71, "centre's_neighbours": [{"atoms": "Si2–Si10", "group": "SiH₂(Si), which leaves", "length_ang": 2.359, "bond_order": 0.93, "charge": 0.19}, {"atoms": "Si2–F1", "group": "F", "length_ang": 1.661, "bond_order": 0.57, "charge": -0.6, "hydrogen_bonds_accepted": 0, "angle_from_the_leaving_atom": 119}, {"atoms": "Si2–Si3", "group": "SiH₂(Si)", "length_ang": 2.423, "bond_order": 0.84, "charge": 0.1, "angle_from_the_leaving_atom": 97}, {"atoms": "Si2–Si11", "group": "SiH₂(Si)", "length_ang": 2.347, "bond_order": 0.94, "charge": 0.18, "angle_from_the_leaving_atom": 122}, {"atoms": "Si2–O13", "group": "O(O)", "length_ang": 2.152, "bond_order": 0.25, "charge": -0.46, "hydrogen_bonds_accepted": 1, "angle_from_the_leaving_atom": 82}], "other_changing_bonds": [{"atoms": "O13–H34", "length_ang": 1.209, "bond_order": 0.42}, {"atoms": "F14–H37", "length_ang": 1.394, "bond_order": 0.22}, {"atoms": "O16–H34", "length_ang": 1.206, "bond_order": 0.42}, {"atoms": "O16–H37", "length_ang": 1.047, "bond_order": 0.62}]}, {"point": "intermediate 1", "what": "an adduct", "molecules": "Si₁₀H₁₆O₂F⁻ + HF + 3 H₂O", "free_energy_at_25_C_kJ_per_mol": {"ωB97M-V": 51.4, "PBE0-D3(BJ)": 48.7, "r²SCAN-D4": 33.2, "LC-ωPBE-D3(BJ)": 66.9, "ωB97M-V in C-PCM": 43.6}, "energy_without_thermal_terms_by_ωB97M-V_kJ_per_mol": -21.1, "centre": "Si2", "centre's_charge": 0.77, "centre's_neighbours": [{"atoms": "Si2–Si10", "group": "SiH₂(Si), which leaves", "length_ang": 2.477, "bond_order": 0.75, "charge": 0.08}, {"atoms": "Si2–F1", "group": "F", "length_ang": 1.777, "bond_order": 0.39, "charge": -0.64, "hydrogen_bonds_accepted": 1, "angle_from_the_leaving_atom": 165}, {"atoms": "Si2–Si3", "group": "SiH₂(Si)", "length_ang": 2.364, "bond_order": 0.92, "charge": 0.17, "angle_from_the_leaving_atom": 94}, {"atoms": "Si2–Si11", "group": "SiH₂(Si)", "length_ang": 2.361, "bond_order": 0.92, "charge": 0.16, "angle_from_the_leaving_atom": 98}, {"atoms": "Si2–O13", "group": "O(O)", "length_ang": 1.762, "bond_order": 0.61, "charge": -0.53, "hydrogen_bonds_accepted": 1, "angle_from_the_leaving_atom": 77}], "imaginary_modes_counted_as_real_per_cm": ["8i"]}, {"point": "saddle 2", "what": "Between the two ends of its descents, Si10–O12 forms, Si2–Si10 breaks, O12–O13 breaks and H34 moves from F14 to O13.", "unstable_mode_per_cm": "404i", "that_mode_mostly_changes": ["O12–O13", "Si10–O12", "O13–H34"], "free_energy_at_25_C_kJ_per_mol": {"ωB97M-V": 84.0, "PBE0-D3(BJ)": 79.3, "r²SCAN-D4": 49.5, "LC-ωPBE-D3(BJ)": 110.2, "ωB97M-V in C-PCM": 82.1}, "energy_without_thermal_terms_by_ωB97M-V_kJ_per_mol": 19.3, "centre": "Si2", "centre's_charge": 0.84, "centre's_neighbours": [{"atoms": "Si2–Si10", "group": "SiH₂(Si), which leaves", "length_ang": 2.45, "bond_order": 0.75, "charge": 0.15}, {"atoms": "Si2–F1", "group": "F", "length_ang": 1.694, "bond_order": 0.51, "charge": -0.62, "hydrogen_bonds_accepted": 0, "angle_from_the_leaving_atom": 135}, {"atoms": "Si2–Si3", "group": "SiH₂(Si)", "length_ang": 2.438, "bond_order": 0.81, "charge": 0.1, "angle_from_the_leaving_atom": 93}, {"atoms": "Si2–Si11", "group": "SiH₂(Si)", "length_ang": 2.354, "bond_order": 0.92, "charge": 0.15, "angle_from_the_leaving_atom": 115}, {"atoms": "Si2–O12", "group": "O(O)", "length_ang": 1.777, "bond_order": 0.53, "charge": -0.53, "hydrogen_bonds_accepted": 1, "angle_from_the_leaving_atom": 74}], "other_changing_bonds": [{"atoms": "Si10–O12", "length_ang": 2.587, "bond_order": 0.13}, {"atoms": "O12–O13", "length_ang": 1.59, "bond_order": 0.83}, {"atoms": "O13–H34", "length_ang": 1.36, "bond_order": 0.28}, {"atoms": "F14–H34", "length_ang": 1.037, "bond_order": 0.53}]}, {"point": "the products' complex", "molecules": "Si₁₀H₁₇O₂F + F⁻ + 3 H₂O", "free_energy_at_25_C_kJ_per_mol": {"ωB97M-V": -469.0, "PBE0-D3(BJ)": -441.5, "r²SCAN-D4": -461.4, "LC-ωPBE-D3(BJ)": -450.3, "ωB97M-V in C-PCM": -470.3}, "energy_without_thermal_terms_by_ωB97M-V_kJ_per_mol": -546.3, "centre": "Si2", "centre's_charge": 1.13, "centre's_neighbours": [{"atoms": "Si2–Si10", "group": "SiH₂(O)(Si), which leaves", "length_ang": 5.522, "bond_order": 0, "charge": 0.9}, {"atoms": "Si2–F1", "group": "F", "length_ang": 1.641, "bond_order": 0.6, "charge": -0.59, "hydrogen_bonds_accepted": 0}, {"atoms": "Si2–Si3", "group": "SiH₂(Si)", "length_ang": 2.352, "bond_order": 0.92, "charge": 0.16}, {"atoms": "Si2–Si11", "group": "SiH₂(Si)", "length_ang": 2.347, "bond_order": 0.94, "charge": 0.17}, {"atoms": "Si2–O12", "group": "OH", "length_ang": 1.639, "bond_order": 0.8, "charge": -0.89, "hydrogen_bonds_accepted": 1}]}], "barrier": {"at_25_C_kJ_per_mol": {"ωB97M-V": 89.1, "PBE0-D3(BJ)": 83.8, "r²SCAN-D4": 72.8, "LC-ωPBE-D3(BJ)": 110.2, "ωB97M-V in C-PCM": 83.1}, "range_over_the_methods_kJ_per_mol": 37.4, "that_range_as_percent_of_ωB97M-V's_barrier": 42, "by_ωB97M-V_it_runs": "from the separate reactants to saddle 1", "its_parts_by_ωB97M-V_kJ_per_mol": {"energy_in_a_vacuum": -32.8, "the_continuum": 50.9, "zero_point_energy": 1.5, "thermal_enthalpy": -6.9, "minus_T_times_entropy": 76.4}, "the_same_rise_by_the_structures'_B3LYP-D4_kJ_per_mol": 91.2}, "rates": [{"celsius": 25, "barrier_by_ωB97M-V_kJ_per_mol": 89.1, "log10_of_the_rate_per_second_with_1_mol_per_L_of_etchant_with_its_parts_together": {"ωB97M-V": -2.8, "PBE0-D3(BJ)": -1.9, "r²SCAN-D4": 0.0, "LC-ωPBE-D3(BJ)": -6.5, "ωB97M-V in C-PCM": -1.8}}, {"celsius": 80, "barrier_by_ωB97M-V_kJ_per_mol": 102.6, "log10_of_the_rate_per_second_with_1_mol_per_L_of_etchant_with_its_parts_together": {"ωB97M-V": -2.3, "PBE0-D3(BJ)": -1.5, "r²SCAN-D4": 0.1, "LC-ωPBE-D3(BJ)": -5.2, "ωB97M-V in C-PCM": -1.4}}], "net_reaction": {"about": "That bond's reaction with the neutral reagent, between separate molecules in the continuum with no explicit water, each at 1 mol/L but for water, which is pure. The path's own products may differ from these, as by taking up water. Against eight measured equilibria, ωB97M-V's net reactions are 28 kJ/mol (109%) too favourable for the four in which HF replaces a borate's OH, and 6 (47%) off on average for the rest.", "smiles": "F[Si]12[SiH2][SiH]3[SiH2][SiH]([SiH2][SiH]([SiH2]3)[SiH2]1)[SiH2]2 + OO >> F[Si]12O[SiH2][SiH]3[SiH2][SiH]([SiH2][SiH]([SiH2]3)[SiH2]1)[SiH2]2 + O", "free_energy_at_25_C_kJ_per_mol": {"ωB97M-V": -499.6, "PBE0-D3(BJ)": -473.5, "r²SCAN-D4": -488.8, "LC-ωPBE-D3(BJ)": -488.4, "CCSD(T)": -505.9, "ωB97M-V in C-PCM": -501.8}, "energy_without_thermal_terms_by_ωB97M-V_kJ_per_mol": -514.2}, "starts_in_the_search": 5782, "series": ["A bond at a corner of a ten-atom cage cut from silicon and capped with H, as on a (111) face, in which what changes is the centre's groups", "Si–Si bonds of a centre with F in cages cut from silicon, in which what changes is the site", "SiF–Si at a corner of a ten-atom cage cut from silicon and capped with H, as on a (111) face with each etchant"], "structures_ang": {"the separate cluster": ["F 1.876 -2.134 2.765", "Si 1.092 -1.247 1.609", "Si -1.159 -1.917 1.536", "Si -2.263 -0.641 -0.101", "Si -1.252 -1.003 -2.188", "Si 1.004 -0.361 -2.099", "Si 1.149 1.914 -1.541", "Si 0.135 2.288 0.543", "Si -2.117 1.635 0.453", "Si 1.247 1.026 2.183", "Si 2.115 -1.638 -0.469", "H -1.791 -1.705 2.868", "H -1.241 -3.365 1.202", "H -3.694 -1.060 -0.152", "H -1.957 -0.202 -3.227", "H -1.356 -2.441 -2.560", "H 1.651 -0.600 -3.421", "H 0.465 2.729 -2.583", "H 2.577 2.332 -1.489", "H 0.230 3.733 0.900", "H -2.766 1.877 1.772", "H -2.832 2.444 -0.571", "H 0.624 1.248 3.517", "H 2.680 1.425 2.260", "H 2.031 -3.086 -0.804", "H 3.552 -1.252 -0.402"], "the reactants' complex": ["F 0.094 -3.152 -1.066", "Si 0.178 -1.505 -1.286", "Si 1.407 -0.578 0.486", "Si 1.421 1.756 0.221", "Si 2.585 2.218 -1.766", "Si 1.465 1.245 -3.587", "Si -0.709 2.120 -3.729", "Si -1.880 1.658 -1.746", "Si -0.717 2.700 0.005", "Si -2.004 -0.680 -1.554", "Si 1.352 -1.083 -3.280", "O -1.856 -0.053 1.805", "O -2.693 -1.003 2.501", "F -1.099 -2.863 3.149", "O 0.302 -4.408 1.580", "O 0.409 -1.484 4.716", "O -0.380 0.962 3.828", "H 0.902 -1.004 1.811", "H 2.811 -1.060 0.347", "H 2.140 2.374 1.372", "H 3.971 1.679 -1.685", "H 2.673 3.690 -1.970", "H 2.209 1.528 -4.848", "H -0.636 3.593 -3.942", "H -1.416 1.520 -4.895", "H -3.260 2.215 -1.846", "H -0.534 4.132 -0.369", "H -1.474 2.662 1.281", "H -2.509 -1.211 -2.852", "H -2.924 -1.140 -0.486", "H 2.723 -1.657 -3.194", "H 0.647 -1.717 -4.428", "H -1.359 0.385 2.548", "H -2.060 -1.763 2.715", "H -0.242 -3.801 2.151", "H 0.224 -4.045 0.684", "H 1.329 -1.659 4.469", "H -0.142 -2.062 4.109", "H -0.891 1.383 4.535", "H -0.055 0.106 4.215"], "saddle 1": ["F 0.112 0.304 -3.629", "Si -0.207 -0.139 -2.060", "Si -0.782 -2.409 -2.686", "Si -1.298 -3.842 -0.889", "Si 0.470 -3.919 0.651", "Si 1.033 -1.721 1.251", "Si -0.814 -0.712 2.284", "Si -2.677 -0.771 0.859", "Si -3.145 -2.994 0.278", "Si -2.290 0.441 -1.118", "Si 1.666 -0.648 -0.740", "O 1.439 2.509 -2.209", "O 0.201 1.945 -1.714", "F 0.547 5.201 0.532", "O 2.771 4.837 1.773", "O 0.041 2.814 0.534", "O 2.209 2.174 2.054", "H -1.958 -2.455 -3.609", "H 0.341 -3.055 -3.436", "H -1.598 -5.226 -1.364", "H 1.664 -4.581 0.052", "H 0.072 -4.705 1.853", "H 2.193 -1.727 2.191", "H -0.504 0.686 2.684", "H -1.133 -1.474 3.524", "H -3.850 -0.172 1.561", "H -4.369 -3.032 -0.570", "H -3.414 -3.805 1.499", "H -3.332 0.039 -2.108", "H -2.490 1.889 -0.843", "H 2.545 -1.590 -1.491", "H 2.500 0.552 -0.432", "H 2.118 2.097 -1.640", "H 0.115 2.372 -0.586", "H 1.930 5.044 1.264", "H 3.497 5.040 1.164", "H 0.219 3.846 0.512", "H 0.790 2.446 1.073", "H 2.844 1.636 1.557", "H 2.542 3.105 1.977"], "intermediate 1": ["F 1.323 0.074 -2.991", "Si 0.053 0.076 -1.749", "Si -0.894 -1.905 -2.628", "Si -1.191 -3.600 -1.023", "Si 0.742 -3.867 0.279", "Si 1.193 -1.900 1.471", "Si -0.649 -1.279 2.779", "Si -2.474 -0.952 1.350", "Si -2.973 -3.027 0.386", "Si -1.915 0.596 -0.337", "Si 1.646 -0.143 -0.021", "O 0.252 2.302 -3.481", "O -0.424 1.678 -2.306", "F 2.732 3.876 -0.855", "O 3.002 3.575 1.880", "O 0.353 3.761 -0.704", "O 0.245 3.332 1.969", "H -2.242 -1.606 -3.199", "H -0.091 -2.489 -3.743", "H -1.487 -4.886 -1.723", "H 1.905 -4.196 -0.594", "H 0.558 -5.010 1.220", "H 2.384 -2.119 2.346", "H -0.320 -0.015 3.500", "H -0.949 -2.314 3.810", "H -3.648 -0.484 2.149", "H -4.230 -2.943 -0.413", "H -3.175 -4.075 1.427", "H -3.156 0.698 -1.172", "H -1.837 1.906 0.381", "H 3.033 -0.337 -0.539", "H 1.677 1.106 0.790", "H 0.943 1.630 -3.672", "H 0.009 2.990 -1.216", "H 3.045 3.657 0.904", "H 3.458 2.743 2.079", "H 1.684 3.815 -0.825", "H 0.190 3.563 0.258", "H -0.001 2.414 2.158", "H 1.229 3.357 2.056"], "saddle 2": ["F 0.912 1.246 2.652", "Si 0.277 0.583 1.228", "Si -1.607 2.098 1.542", "Si -3.604 1.639 0.386", "Si -4.291 -0.548 0.876", "Si -2.540 -2.030 0.387", "Si -1.944 -1.857 -1.872", "Si -1.398 0.365 -2.384", "Si -3.237 1.738 -1.922", "Si 0.471 1.110 -1.157", "Si -0.677 -1.513 1.717", "O 1.910 0.089 0.734", "O 2.786 -0.616 1.858", "F 4.253 -1.955 0.520", "O 3.810 2.039 0.031", "O 5.666 0.123 -0.829", "O 2.310 -2.727 -1.384", "H -1.227 3.507 1.206", "H -1.987 2.132 2.990", "H -4.687 2.594 0.774", "H -5.504 -0.906 0.086", "H -4.647 -0.671 2.319", "H -2.978 -3.429 0.676", "H -0.777 -2.743 -2.148", "H -3.066 -2.312 -2.742", "H -1.054 0.453 -3.836", "H -2.936 3.134 -2.349", "H -4.441 1.286 -2.675", "H 1.657 0.650 -1.933", "H 0.479 2.602 -1.250", "H -1.127 -1.528 3.142", "H 0.314 -2.620 1.573", "H 1.501 -2.321 -1.039", "H 3.649 -1.363 1.120", "H 4.053 2.488 0.855", "H 3.108 1.402 0.290", "H 5.268 -0.669 -0.424", "H 5.069 0.850 -0.540", "H 3.236 0.147 2.266", "H 3.000 -2.467 -0.745"], "the products' complex": ["F -1.191 -3.138 0.731", "Si -0.280 -2.078 -0.129", "Si -1.201 -1.817 -2.278", "Si -0.027 -0.014 -3.211", "Si 2.267 -0.483 -3.323", "Si 3.113 -1.000 -1.198", "Si 2.859 0.812 0.281", "Si 1.181 2.380 -0.230", "Si -0.461 1.839 -1.828", "Si 0.126 3.094 1.763", "Si 1.946 -2.809 -0.270", "O -0.246 -0.660 0.692", "O 0.511 -0.847 3.459", "F -2.360 0.470 1.468", "O -2.217 -0.358 3.970", "O -4.449 -0.163 -0.028", "O -1.516 2.892 1.739", "H -2.657 -1.505 -2.229", "H -1.010 -3.073 -3.055", "H -0.541 0.271 -4.583", "H 2.507 -1.621 -4.255", "H 2.985 0.706 -3.862", "H 4.562 -1.337 -1.312", "H 2.649 0.278 1.652", "H 4.149 1.561 0.308", "H 1.905 3.555 -0.805", "H -1.768 1.612 -1.158", "H -0.626 3.043 -2.693", "H 0.348 4.550 1.958", "H 0.729 2.378 2.923", "H 2.016 -4.019 -1.134", "H 2.491 -3.143 1.075", "H -2.352 -0.068 3.032", "H 0.442 -0.760 2.488", "H -2.743 -1.165 4.063", "H -3.654 0.073 0.511", "H -4.087 -0.500 -0.861", "H -0.419 -0.724 3.753", "H -1.106 -0.197 0.954", "H -1.871 1.966 1.621"]}, "run_times": ["search by a learned potential (OrbMol-v2) plus a model of solvation (40 atoms): 804 s on 32 vCPUs (AMD EPYC).", "convergence of saddles, with the descents to their ends, by B3LYP-D4 in C-PCM water, in PySCF, 2 runs (40 atoms): 1,562 to 2,944 s each on 32 vCPUs (AMD EPYC).", "relaxation of the lowest candidates by B3LYP-D4 in C-PCM water, in PySCF, 3 runs (40 atoms): 1,033 to 1,604 s each on 32 vCPUs (AMD EPYC).", "vibrations by B3LYP-D4 in C-PCM water, in PySCF, 17 runs (26 to 40 atoms): 807 to 1,812 s each on 32 vCPUs (AMD EPYC, Intel Xeon).", "search by a learned potential (OrbMol-v2) plus a model of solvation, 3 runs (14 to 27 atoms): 38 to 355 s each on 16 vCPUs (AMD EPYC).", "relaxation of the lowest candidates by B3LYP-D4 in C-PCM water, in PySCF, 2 runs (26 to 27 atoms): 113 to 123 s each on 16 vCPUs (AMD EPYC).", "relaxation of the lowest candidates by B3LYP-D4 in C-PCM water, in PySCF, 3 runs (3 to 14 atoms): 17 to 152 s each on 4 vCPUs (AMD EPYC).", "vibrations by B3LYP-D4 in C-PCM water, in PySCF, 3 runs (3 to 14 atoms): 7 to 247 s each on 4 vCPUs (AMD EPYC).", "search by a learned potential (OrbMol-v2) plus a model of solvation, 2 runs (3 to 4 atoms): 10 to 60 s each on 4 vCPUs (AMD EPYC).", "def2-TZVPD single points in PySCF, in four functionals in SMD water, and in ωB97M-V also in C-PCM and a vacuum, 5 runs (40 atoms): 924 to 1,343 s each on 16 vCPUs (AMD EPYC, Intel Xeon).", "def2-TZVPD single points in PySCF, in four functionals in SMD water, and in ωB97M-V also in C-PCM and a vacuum, 2 runs (26 to 27 atoms): 482 to 487 s each on 8 vCPUs (AMD EPYC, Intel Xeon).", "def2-TZVPD single points in PySCF, in four functionals in SMD water, and in ωB97M-V also in C-PCM and a vacuum, 3 runs (3 to 14 atoms): 18 to 172 s each on 4 vCPUs (AMD EPYC)."]}